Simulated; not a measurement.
{"formula": "Eu3Po(SO4)4", "space_group": "Pm", "property": "relaxed structure and formation energy", "method": {"name": "r²SCAN", "program": "dft", "known_error": "On oxides and halides in our tests, it missed measured formation enthalpies by 0.07 eV per atom and volumes by 1% on average. Its competing phases and elements may have used any of our builds. Put on one zero, their energies agreed within 0.13 meV per atom in nine of ten, but about one magnetic run in fifty ended in another state."}, "notes": ["DFT took every step of the relaxation. No distortion of lower symmetry was looked for, except any that an order of spins or orbitals brings, so the crystal may be unstable against one.", "The hull is built from a list of measured and predicted phases of these elements, in the same method. Most of those were relaxed by a learned potential and then loosely by DFT, which in a few left the potential's cell as it was.", "Without spin–orbit coupling, which lowers free atoms of Tl, Pb, Bi and Po, the cohesive energy is too high.", "The density takes Po's mass number as 209.", "The states at the Fermi level are averaged over about 0.1 eV.", "A label such as Eu1 counts that element's sites, in the structure's order.", "Nearly all the compounds of Po from which the hull is built are copies of like elements' compounds, so a missing competing phase is likelier than usual.", "r²SCAN puts Eu's filled 4f levels too high, which narrows the gap of a compound of divalent Eu or closes it, and its volume can be 5% too small.", "Polonium has no stable isotope, so this crystal is radioactive.", "Without a U, r²SCAN can turn an insulating oxide or halide with moments into a metal.", "r²SCAN can give a metal moments that are too large, or that the real one lacks, and can choose the wrong order."], "caution": "Some of these results are doubtful; see the notes after them.", "values": {"formation_energy_eV_per_atom": -2.01, "energy_above_hull_meV_per_atom": 76, "cohesive_energy_eV_per_atom": 4.76, "band_gap_eV": 0.0, "states_at_fermi_level_per_eV_per_atom": 0.64, "unenhanced_sommerfeld_coefficient_mJ_per_K2_per_mol_of_atoms": 1.5, "density_g_per_cm3": 4.94, "volume_Å3_per_atom": 14.68, "magnetic_order": "antiferromagnetic", "kind_of_order_is_decided_in_this_method": true, "net_moment_μB_per_formula_unit": 0.0, "dimensions_of_bonding": 3, "is_polar": true, "nearest_neighbours_Å": {"S–O": 1.45, "Eu–O": 2.41, "Po–O": 2.7}, "neighbours": {"Eu1": "8 O at 2.41 to 2.74 Å [2 more O at 3.16 Å]", "Eu2": "8 O at 2.42 to 2.78 Å [2 more O at 3.05 Å]", "Eu3": "9 O at 2.41 to 2.97 Å", "Po": "4 O (2 at 2.70 and 2 at 2.73 Å) [PoO₄, all to one side, with angles of 59, 61, 119 and 173°]", "S1, S2, S3 and S4": "4 O at 1.45 to 1.51 Å", "O1": "1 S at 1.51 Å and 3 Eu (1 at 2.66 and 2 at 2.78 Å)", "O2, O3, O4 and O5": "1 S at 1.46 to 1.48 Å and 1 Eu at 2.41 to 2.48 Å", "O6 and O7": "1 S at 1.46 to 1.47 Å and 2 Eu at 2.74 to 2.78 Å", "O8": "1 S at 1.45 Å", "O9": "1 S at 1.49 Å and 2 Eu at 2.48 and 2.57 Å", "O10": "1 S at 1.51 Å and 3 Eu (1 at 2.58, 1 at 2.64 and 1 at 2.97 Å)", "O11 and O12": "1 S at 1.49 to 1.50 Å, 1 Eu at 2.46 to 2.57 Å and 1 Po at 2.70 to 2.73 Å"}, "shortest_distances_of_other_pairs_Å": {"Eu–S": 3.23}, "lowest_mixture_of_other_formulas": [{"formula": "Eu2(SO4)3", "space_group": "C2/c", "share_of_atoms": 0.708, "formation_energy_eV_per_atom": -2.111, "structure_is_by_analogy": true}, {"formula": "EuSO4", "space_group": "Pnma", "share_of_atoms": 0.25, "formation_energy_eV_per_atom": -2.354, "structure_is_from": "the Materials Project"}, {"formula": "Po", "space_group": "P3_221", "share_of_atoms": 0.042, "formation_energy_eV_per_atom": -0.033, "lies_below_the_elements_reference": true, "structure_is_by_analogy": true}], "energy_above_that_mixture_meV_per_atom": 76}, "structure": {"cell": {"a": 8.311, "b": 5.163, "c": 8.233, "beta": 93.98}, "sites": [["Eu", "1a", 0, 0, 0], ["Eu", "1a", 0.069, 0, 0.5065], ["Eu", "1b", 0.4092, 0.5, 0.0989], ["Po", "1b", 0.5625, 0.5, 0.5828], ["S", "1a", 0.4134, 0, 0.8553], ["S", "1a", 0.6738, 0, 0.3038], ["S", "1b", 0.0158, 0.5, 0.2356], ["S", "1b", 0.0768, 0.5, 0.7461], ["O", "1a", 0.321, 0, 0.0066], ["O", "1a", 0.3036, 0, 0.7092], ["O", "1a", 0.7675, 0, 0.1588], ["O", "1a", 0.7783, 0, 0.454], ["O", "1b", 0.1866, 0.5, 0.8949], ["O", "1b", 0.1624, 0.5, 0.5967], ["O", "1b", 0.923, 0.5, 0.0765], ["O", "1b", 0.9162, 0.5, 0.3728], ["O", "2c", -0.0241, 0.262, 0.7477], ["O", "2c", 0.1253, 0.2658, 0.2417], ["O", "2c", 0.5676, 0.2342, 0.3005], ["O", "2c", 0.515, 0.2374, 0.8638]], "relaxed_in": "r²SCAN", "before_relaxation": {"source": "a guess, made by putting other elements into another crystal's structure, with its cell estimated from like compounds, by learned potentials and a fit to DFT's volumes", "left_out_as_compressed": true, "compared_with": "the relaxed cell, which is over 3% larger"}}, "notes_on_the_results": {"notes": ["Spin–orbit coupling is strong in Po, and we haven't tested its effect on these compounds' formation energies. In those of the next element, At, that was about 0.2 eV for each At atom.", "The crystal's relaxation moved far from the starting structure.", "Through its 8 O, Eu1 shares edges with 4 Eu and 2 S, and corners with 2 Eu and 4 S. Through its 8 O, Eu2 shares edges with 2 Eu and 2 S, and corners with 4 Eu and 4 S. Through its 9 O, Eu3 shares edges with 2 Eu, 2 Po and 3 S, and corners with 4 Eu and 3 S. Through its 4 O, Po shares edges with 2 Eu, and corners with 4 S. Through its 4 O, each S shares edges with 0 to 3 Eu, and corners with 2 to 4 Eu and 0 to 2 Po.", "The formation energy is relative to distorted bcc Eu (antiferromagnetic in r²SCAN), simple cubic Po, orthorhombic S₈ and O₂ molecules.", "Another structure of this formula, one built by analogy with a form of Ba₃PbS₄O₁₆, in space group Pm too but with its atoms arranged differently, lies 10 meV per atom below the crystal. That structure has a formation energy of −2.020 eV per atom and 13.4 Å³ per atom, and is listed with 24 atoms in its primitive cell. On its own mesh of k-points, that structure's gap is zero in r²SCAN (a full calculation may find another magnetic order, and a gap that differs by about 1 eV).", "Relaxing the crystal in its magnetic order failed or led to another order, so its structure is not its own minimum.", "Any gap is under 0.05 eV. Its Fermi level lies less than 0.1 eV below a gap of about 0.7 eV, with 2 holes between them for every 48 atoms.", "Its bands and formation energy have no values with spin–orbit coupling, since the further runs for that didn't find the crystal's magnetic state again. Those runs have no gap, with the coupling or without it."]}, "run_times": {"relaxation_and_ground_state": ["r²SCAN single point, 26 runs (spin-polarised): from 40 s (24 atoms, 54 k-points, light settings) to 81 min (48 atoms, 32 k-points, light settings) on 16 vCPUs, summing to 5.4 h.", "r²SCAN relaxation, with its SCF unconverged, 4 runs (spin-polarised): from 7.1 min (24 atoms, 120 k-points) to 76 min (48 atoms, 144 k-points) on 16 vCPUs, summing to 1.9 h.", "r²SCAN relaxation, unconverged (24 atoms, 120 k-points, spin-polarised, 30 steps): 2.4 h on 32 vCPUs (Intel Xeon).", "r²SCAN relaxation, unconverged (24 atoms, 120 k-points, spin-polarised, 40 steps): 94 min on 16 vCPUs (Intel Xeon).", "r²SCAN relaxation, 3 runs (24 atoms, spin-polarised): from 4.9 min (120 k-points, 6 steps) to 7.9 min (250 k-points, 6 steps) on 16 vCPUs (AMD EPYC), summing to 18 min.", "r²SCAN single point, with its SCF unconverged, 2 runs (48 atoms, spin-polarised, light settings): 9.4 min (32 k-points) and 22 min (36 k-points) on 16 vCPUs (Intel Xeon).", "r²SCAN relaxation, unfinished (48 atoms, 60 k-points, spin-polarised): 5.0 h on 32 vCPUs (Intel Xeon).", "r²SCAN relaxation, out of memory (48 atoms, 144 k-points, spin-polarised): 6 s on 32 vCPUs (Intel Xeon).", "r²SCAN single point with band energies, with its SCF unconverged, 2 runs (48 atoms, 144 k-points, bands at 149 k-points, spin-polarised): 37 to 42 min each on 16 vCPUs.", "r²SCAN single point with band energies (48 atoms, 144 k-points, bands at 149 k-points, spin-polarised): 4.9 h on 32 vCPUs (Intel Xeon).", "r²SCAN single point with band energies (48 atoms, 144 k-points, bands at 149 k-points, spin-polarised): 21 min on 16 vCPUs (AMD EPYC).", "r²SCAN single point with density of states, with its SCF unconverged (48 atoms, 36 k-points, 288-point k-mesh for the density of states, spin-polarised): 31 min on 16 vCPUs (AMD EPYC).", "r²SCAN single point with density of states (48 atoms, 36 k-points, 288-point k-mesh for the density of states, spin-polarised): 23 min on 32 vCPUs (Intel Xeon).", "r²SCAN+SOC single point with density of states, with its SCF unconverged (48 atoms, 36 k-points, 288-point k-mesh for the density of states): 62 min on 16 vCPUs (AMD EPYC).", "r²SCAN+SOC single point with density of states (48 atoms, 36 k-points, 288-point k-mesh for the density of states): 2.7 h on 32 vCPUs (AMD EPYC).", "Together these used 701 vCPU-hours."]}}